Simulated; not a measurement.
{"formula": "TiNbN2", "space_group": "P4/mmm", "property": "surface energy and work function", "of": {"face": "(0 0 1)", "terminations": ["TiN, with NbN at 2.16 Å beneath it as cut", "NbN, with TiN at 2.16 Å beneath it as cut"]}, "method": {"name": "r²SCAN on a slab", "program": "dft", "known_error": "In our r²SCAN tests, work functions were 0.2 eV too low on average and up to 0.7 (37 faces of 16 crystals), and five elements' mean surface energies within 21% of measurement; compounds' are untested."}, "notes": ["The surface stress is rough: in our test on one face of a metal, it went from 0.8 to 1.9 N/m with the mesh and the thickness.", "The cut breaks 42.6 Ti–Nb (3.06 Å), 10.6 Nb–N (2.16 Å) and 10.6 Ti–N (2.16 Å) bonds per nm², for the two new faces together.", "The slab's two sides differ, so its energy and stress are their means, and any pair of numbers is in the order of the terminations.", "The slab is bare and stoichiometric. A learned potential (PET-OMat) chose its cut and starting positions, from which r²SCAN relaxed it, with its middle held. A reconstruction may have been missed, and no other thickness was tried."], "caution": "The crystal's structure or ground state is in some doubt; see the notes after the results.", "structure": {"cell": {"a": 3.066, "c": 4.324}, "sites": [["Ti", "1a", 0, 0, 0], ["Nb", "1d", 0.5, 0.5, 0.5], ["N", "1b", 0, 0, 0.5], ["N", "1c", 0.5, 0.5, 0]], "relaxed_in": "r²SCAN", "starting_structure": "an ordered model of a disordered alloy, made by putting other elements into a structure from the Materials Project or the Crystallography Open Database and relaxing it with the learned potential PET-OMat", "slab": {"atoms": 16, "thickness_A": 17.3, "surface_cell": {"a": 3.07, "b": 3.07, "gamma": 90.0}}}, "values": {"mean_surface_energy_J_per_m2": 1.44, "work_function_eV": [3.07, 2.76], "mean_tensile_surface_stress_averaged_over_directions_N_per_m": 5.3, "outer_atoms_move_out_from_slab_middle_A": [{"Ti": -0.12, "N": 0.08}, {"Nb": -0.14, "N": 0.14}]}, "ground_state": {"method": "r²SCAN", "program": "dft", "energy_above_hull_meV_per_atom": 119, "magnetic_order": "none"}, "notes_on_the_results": {"notes": ["The remaining notes are on the crystal's structure and ground state.", "Another structure of this formula, one from the Materials Project in space group R-3m, lies 20 meV per atom below the crystal."]}, "run_times": {"this_property": ["The learned potential PET-OMat, first guess at the structure, which DFT may not use (4 atoms): 7 s on 4 vCPUs (Intel Xeon).", "The learned potential PET-OMat, screening and relaxations of candidate slabs, 3 runs (at most 112 atoms): from 24 s (1 face) to 70 s (12 faces) on 16 vCPUs, summing to 2.1 min.", "r²SCAN relaxation in a fixed cell, 3 runs (cell with vacuum): from 9 s (16 atoms, 144 k-points, 5 steps) to 29 s (40 atoms, 54 k-points, 6 steps) on 16 vCPUs (AMD EPYC), summing to 55 s.", "r²SCAN single point, 3 runs: from 8 s (8 atoms, 2,574 k-points) to 28 s (40 atoms, 117 k-points, cell with vacuum) on 16 vCPUs (AMD EPYC), summing to 59 s.", "r²SCAN single point, 3 runs: from 9 s (4 atoms, 4,860 k-points) to 25 s (16 atoms, 324 k-points, cell with vacuum) on 4 vCPUs (AMD EPYC), summing to 54 s.", "Together these used 68 vCPU-minutes.", "These runs were for 3 cuts of its faces together."]}}